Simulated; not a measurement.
{"formula": "BaSrMgSe3", "space_group": "Pnma", "property": "lattice thermal conductivity", "of": {"temperature_K": 300}, "method": {"name": "the phonons' Boltzmann equation with three-phonon, four-phonon and isotope scattering, and wave-like tunnelling between branches, on forces from r²SCAN+rVV10", "program": "The DFT code, phono3py 4.13 and FourPhonon 1.3, with our own scripts for the force constants", "known_error": "In our test of r²SCAN near 300 K on 44 crystals that are bonded in three dimensions, it lay typically 13% above single crystals' measured values and 50% above polycrystals', and one in ten was off by a factor of 2."}, "notes": ["Ba and Sr are ordered here on sites with like surroundings, over which a real sample may mix them at random. The conductivity is the ordered model's. Scattering by disorder is left out, so the disordered alloy's may be several times lower, above all where it mixes unlike masses.", "The conductivity is a mean over directions, for the perfect lattice as it is at 0 K, whether or not that survives to this temperature.", "The force constants were fitted to the forces in 58 randomly displaced supercells, with Born charges found by perturbation theory with r²SCAN.", "The strongest bonds set the cubic forces' share, which says little of a loosely held atom.", "The carriers' medians are weighted by the heat that each mode carries, and that of the free path needn't be the product of the other two. These medians follow whichever modes still carry the heat, so more scattering can raise them.", "Branches are counted from the lowest at each wavevector.", "The phonons' mesh has 273 wavevectors, and a listed mode's share of the heat is that of all its equivalent wavevectors together. The modes nearest Γ also stand for the longer waves that the mesh misses, so their shares, and those of the lowest frequencies, depend on the mesh.", "Tunnelling between branches is in the conductivity, and is left out of the shares of the heat and of the medians.", "An element's sites are numbered in the order in which the structure lists them.", "Wavevectors q are in the reciprocal axes of the conventional cell.", "The remaining notes are on the crystal's structure and ground state.", "The gap in r²SCAN+rVV10 is typically 20 to 30% too narrow, by our tests."], "structure": {"cell": {"a": 9.061, "b": 4.327, "c": 17.798}, "sites": [["Ba", "4c", 0.233, 0.25, 0.0419], ["Sr", "4c", 0.0765, 0.25, 0.7816], ["Mg", "4c", 0.125, 0.25, 0.3656], ["Se", "4c", 0.013, 0.25, 0.5996], ["Se", "4c", 0.1841, 0.25, 0.2265], ["Se", "4c", 0.3813, 0.25, 0.4208]], "relaxed_in": "r²SCAN+rVV10", "starting_structure": "a calculated one from the Open Quantum Materials Database"}, "values": {"conductivity_W_per_m_K": 1.7, "conductivity_by_axis_W_per_m_K": {"a": 1.6, "b": 2.2, "c": 1.2}, "isotopically_pure_conductivity_W_per_m_K": 1.7, "conductivity_in_100_nm_grains_W_per_m_K": 1.4, "conductivity_by_axis_within_one_100_nm_grain_W_per_m_K": {"a": 1.3, "b": 1.8, "c": 0.96}, "frequency_below_which_heat_is_carried_in_100_nm_grains_cm-1": {"50%": 51, "90%": 112}, "percent_of_heat_by_the_lowest_three_branches_in_100_nm_grains": 39, "lattice_thermal_diffusivity_mm2_per_s": 1.2, "isochoric_heat_capacity_MJ_per_m3_K": 1.36, "heat_carriers": {"median_free_path_nm": 17, "median_speed_km_per_s": 1.9, "median_lifetime_ps": 8.8, "percent_of_heat_capacity_that_carries_half_the_heat": 1.5}, "frequency_below_which_heat_is_carried_cm-1": {"50%": 42, "90%": 103}, "percent_of_heat_by_frequency_cm-1": {"0 to 20": 11, "20 to 40": 36, "40 to 60": 20, "60 to 80": 14, "80 to 100": 7, "100 to 120": 5, "120 to 140": 2, "over 140": 3}, "percent_of_heat_by_branch": {"1": 15, "2": 17, "3": 15, "4": 7, "5": 11, "6": 3, "7 to 72": 33}, "modes_that_carry_the_most_heat": [{"branch": 3, "at": "q = (0, 1/13, 0)", "equivalent_wavevectors": 2, "frequency_cm-1": 24, "speed_km_per_s": 4.0, "lifetime_ps": 39, "percent_of_heat": 3.4}, {"branch": 3, "at": "q = (1/7, 0, 0)", "equivalent_wavevectors": 2, "frequency_cm-1": 21, "speed_km_per_s": 3.9, "lifetime_ps": 38, "percent_of_heat": 2.6}, {"branch": 5, "at": "q = (1/7, 0, 1/3)", "equivalent_wavevectors": 4, "frequency_cm-1": 33, "speed_km_per_s": 3.8, "lifetime_ps": 18, "percent_of_heat": 2.4}, {"branch": 5, "at": "q = (1/7, 1/13, 1/3)", "equivalent_wavevectors": 8, "frequency_cm-1": 39, "speed_km_per_s": 3.5, "lifetime_ps": 10, "percent_of_heat": 2.1}, {"branch": 1, "at": "q = (1/7, 1/13, 0)", "equivalent_wavevectors": 4, "frequency_cm-1": 17, "speed_km_per_s": 2.1, "lifetime_ps": 51, "percent_of_heat": 2.1}, {"branch": 3, "at": "q = (1/7, 1/13, 0)", "equivalent_wavevectors": 4, "frequency_cm-1": 32, "speed_km_per_s": 3.8, "lifetime_ps": 14, "percent_of_heat": 1.8}, {"branch": 2, "at": "q = (1/7, 1/13, 1/3)", "equivalent_wavevectors": 8, "frequency_cm-1": 24, "speed_km_per_s": 2.2, "lifetime_ps": 21, "percent_of_heat": 1.8}, {"branch": 3, "at": "q = (0, 0, 1/3)", "equivalent_wavevectors": 2, "frequency_cm-1": 24, "speed_km_per_s": 3.9, "lifetime_ps": 19, "percent_of_heat": 1.7}], "heat_capacity_weighted_anharmonic_linewidth_percent_of_frequency": 1.4, "cubic_forces_at_classical_thermal_displacements_percent_of_harmonic": 19, "four_phonon_percent_of_heat_carrying_phonons_scattering": 11, "tunnelling_percent_of_conductivity": 10}, "ground_state": {"method": "r²SCAN+rVV10", "program": "dft", "energy_above_hull_meV_per_atom": 30, "magnetic_order": "none"}, "notes_on_the_results": {"notes": ["The conductivity would be 15% higher without four-phonon scattering, and 1% lower in the relaxation-time approximation.", "Our own correction for the longest sound waves, which phono3py's mesh samples poorly, gives 11% of the conductivity.", "The grains' walls are taken to scatter every phonon. The conductivity in grains includes 0.17 W/(m K) of tunnelling, which was calculated again with the walls' scattering added to the modes' widths. The values by axis within one grain include tunnelling.", "Tunnelling isn't calculated again for the mean values without four-phonon scattering and with one isotope of each element, but is held at 0.17 W/(m K).", "By the fitted force constants, the lowest optical mode at Γ is 35 cm⁻¹, moving the atoms mostly along b, with 53% of its kinetic energy on Ba and 43% on Se (29% on Se3 and 13% on Se1); and the lowest mode of the waves that double the cell, at q = (0, 0, 1/2), is 20 cm⁻¹, moving the atoms mostly along b, with 48% of its kinetic energy on Se (17% on Se3 and 16% on Se2), 30% on Ba and 17% on Sr. Under 40 cm⁻¹ the fit can be off by tens of cm⁻¹, and can hide a weak instability. A mode can be low because its atoms are heavy, so these shares needn't show which atom is held most loosely.", "A separate calculation of its harmonic spectrum, by frozen waves, found no imaginary mode at its own wavevectors."]}, "run_times": {"this_property": ["Drawing of randomly displaced supercells: 2 s on 4 vCPUs (AMD EPYC).", "r²SCAN+rVV10 single point, 62 runs: from 19 s (72 atoms, 4 k-points) to 6.3 min (120 atoms, 12 k-points) on 16 vCPUs (Intel Xeon), summing to 52 min.", "r²SCAN DFPT permittivity and Born charges with their ground state (24 atoms, 30 k-points, further k-points of its own for the field's response): 96 s on 16 vCPUs (Intel Xeon).", "phono3py and FourPhonon, phonon Boltzmann transport with three-phonon scattering and randomly sampled four-phonon processes, after a fit of force constants to given forces (24 atoms, 273 three-phonon q-points): 4.6 min on 16 vCPUs (Intel Xeon).", "Together these used 16 vCPU-hours."]}}